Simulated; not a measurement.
{"formula": "LiFeWO4Cl", "space_group": "P2_1/m", "property": "relaxed structure and formation energy", "method": {"name": "r²SCAN+U (U = 2.5 eV on Fe and 3 eV on W)", "program": "dft", "known_error": "On oxides and halides with a U in our tests, it missed measured formation enthalpies by 0.03 eV per atom and volumes by 1% on average. Its competing phases and elements may have used any of our builds. Put on one zero, their energies agreed within 0.13 meV per atom in nine of ten, but about one magnetic run in fifty ended in another state."}, "notes": ["A learned potential took the relaxation's first steps, and DFT finished it. No distortion of lower symmetry was looked for, except any that an order of spins or orbitals brings, so the crystal may be unstable against one.", "The values with spin–orbit coupling rest on a further run, with no atom moved and the spins started along c. All the others leave it out.", "The hull is built from a list of measured and predicted phases of these elements, in the same method. Most of those were relaxed by a learned potential and then loosely by DFT, which in a few left the potential's cell as it was.", "The energies of the metals with a U, and of O₂, F₂ and Cl₂, each have a shift that is fitted to measured formation enthalpies.", "A label such as O1 counts that element's sites, in the structure's order.", "The formation energy is relative to bcc Li, Fe's fitted energy, W's fitted energy, O₂'s fitted energy and Cl₂'s fitted energy.", "Our list of phases has no other structure of this formula, so none was compared.", "The relaxed crystal is itself among the listed phases, one from the Materials Project.", "Its gap is called direct or indirect in the zone of the magnetic cell, which is twice as large as the crystal's primitive cell and folds its bands.", "The formation energy isn't corrected for spin–orbit coupling.", "In our tests on oxides, the gap in r²SCAN with a U missed measured ones by 0.5 eV on average, and was about as often too wide as too narrow.", "r²SCAN+U can choose the wrong magnetic order, or give one to a crystal that really has none."], "caution": "Some of these results are doubtful; see the notes after them.", "structure": {"cell": {"a": 5.069, "b": 6.894, "c": 7.125, "beta": 91.98}, "sites": [["Li", "2a", 0, 0, 0], ["Fe", "2e", 0.3154, 0.25, 0.2509], ["W", "2e", 0.4999, 0.25, 0.7635], ["O", "2e", 0.2446, 0.25, 0.9312], ["O", "2e", 0.3515, 0.25, 0.538], ["O", "4f", 0.2963, 0.5393, 0.2053], ["Cl", "2e", 0.8088, 0.25, 0.2245]], "relaxed_in": "r²SCAN+U (U = 2.5 eV on Fe and 3 eV on W)", "before_relaxation": {"source": "a calculated one from the Materials Project", "space_group": "P2_1/m", "cell": {"a": 5.119, "b": 7.028, "c": 7.239, "beta": 91.87}, "sites": [["Li", "2a", 0, 0, 0], ["Fe", "2e", 0.3154, 0.25, 0.2525], ["W", "2e", 0.4991, 0.25, 0.7629], ["O", "2e", 0.2462, 0.25, 0.9358], ["O", "2e", 0.3428, 0.25, 0.5384], ["O", "4f", 0.2947, 0.5391, 0.2082], ["Cl", "2e", 0.8099, 0.25, 0.2242]]}}, "values": {"formation_energy_eV_per_atom": -2.021, "energy_above_hull_meV_per_atom": 26, "band_gap_eV": 2.95, "gap_is_direct": true, "least_direct_gap_eV": 2.95, "density_g_per_cm3": 4.62, "volume_Å3_per_atom": 15.55, "magnetic_order": "antiferromagnetic", "kind_of_order_is_decided_in_this_method": true, "net_moment_μB_per_formula_unit": 0.0, "band_gap_with_spin_orbit_eV": 2.93, "dimensions_of_bonding": 3, "is_polar": false, "nearest_neighbours_Å": {"W–O": 1.75, "Fe–O": 2.02, "Li–O": 2.08, "Fe–Cl": 2.51}, "neighbours": {"Li": "4 O (2 at 2.08 and 2 at 2.19 Å) and 2 Cl at 2.56 Å [LiO₄Cl₂ octahedron, angles 81 to 99°]", "Fe": "4 O (2 at 2.02, 1 at 2.05 and 1 at 2.29 Å) and 2 Cl at 2.51 and 2.57 Å [FeO₄Cl₂ octahedron, uneven bonds, angles 79 to 99°]", "W": "4 O (1 at 1.75 and 3 at 1.79 Å) [WO₄ tetrahedron]", "O1": "1 W at 1.79 Å, 2 Li at 2.19 Å and 1 Fe at 2.29 Å", "O2": "1 W at 1.75 Å and 1 Fe at 2.05 Å (W–O–Fe 160°)", "O3": "1 W at 1.79 Å, 1 Fe at 2.02 Å and 1 Li at 2.08 Å", "Cl": "2 Fe at 2.51 and 2.57 Å and 2 Li at 2.56 Å"}, "shortest_distances_of_other_pairs_Å": {"Li–Fe": 2.92, "Li–Li": 3.45, "Li–W": 3.46, "Fe–W": 3.57}, "lowest_mixture_of_other_formulas": [{"formula": "FeWO4", "space_group": "P2/c", "share_of_atoms": 0.75, "formation_energy_eV_per_atom": -2.043, "structure_is_from": "the Materials Project"}, {"formula": "LiCl", "space_group": "Fm-3m", "share_of_atoms": 0.25, "formation_energy_eV_per_atom": -2.059, "structure_is_from": "the Materials Project"}], "energy_above_that_mixture_meV_per_atom": 26}, "notes_on_the_results": {"notes": ["Through its 4 O and 2 Cl, Li shares faces with 2 Fe, edges with 2 Li, and corners with 2 Fe and 4 W. Through its 4 O and 2 Cl, Fe shares faces with 2 Li, and corners with 2 Li, 2 Fe (Fe–Cl–Fe 172°) and 4 W. Through its 4 O, W shares corners with 4 Li and 4 Fe.", "Occupations of the d shells' natural orbitals, out of 1 for each spin, with U = 2.5 eV on Fe and 3 eV on W: Fe, majority 1.00 × 2, 0.99 × 2, 0.98 and minority 0.98, 0.12, 0.07, 0.04, 0.03; W, 0.39, 0.37 × 2, 0.36 × 2 in both spins.", "The electrons with a U may settle in several states, and this is the lowest that a search found in this cell."]}, "run_times": {"relaxation_and_ground_state": ["r²SCAN+U single point, 11 runs: from 10 s (16 atoms, 40 k-points, light settings) to 37 s (16 atoms, 40 k-points, spin-polarised, light settings) on 4 vCPUs (Intel Xeon), summing to 4.2 min.", "r²SCAN+U single point, 13 runs (spin-polarised): from 12 s (32 atoms, 20 k-points, light settings) to 70 s (32 atoms, 90 k-points) on 16 vCPUs (Intel Xeon), summing to 5.3 min.", "r²SCAN+U search for the lowest filling of the orbitals, 2 runs (spin-polarised, light settings): 38 s (32 atoms, 8 k-points) and 5.4 min (16 atoms, 12 k-points) on 4 vCPUs (Intel Xeon).", "r²SCAN+U relaxation (16 atoms, 40 k-points, spin-polarised, 6 steps): 14 s on 16 vCPUs (Intel Xeon).", "r²SCAN+U single point with band energies, 3 runs (32 atoms, spin-polarised): from 34 s (18 k-points, bands at 12 k-points) to 78 s (90 k-points, bands at 53 k-points) on 16 vCPUs, summing to 2.5 min.", "r²SCAN+U+SOC single point with band energies (32 atoms, 18 k-points, bands at 12 k-points): 56 s on 16 vCPUs (Intel Xeon).", "Together these used 3.1 vCPU-hours."]}}